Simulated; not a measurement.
{"formula": "RhV2Te6", "space_group": "C2/m", "property": "orbital make-up of the electronic states", "method": {"name": "r²SCAN+rVV10, with Löwdin's projections of the states", "program": "our DFT code", "known_error": "In our tests on 61 crystals, our DFT code and VASP agreed within 0.05 eV on a centre and 1 point on a share nine times in ten, but another choice of orbitals often changes a share by 10 to 60% of itself, and typically moves a centre by 0.1 eV, or by 0.3 for an early metal's d and 0.7 for a metal's p."}, "notes": ["Our DFT code projects the states on free atoms' orbitals, made orthogonal by Löwdin's method, and our own script averages over energy, so counts and shares are approximate.", "A shell's centre is the mean energy of the middle 80% of its filled states, over all its element's atoms, and its marks are the means around their 10% and 90% points. Its count includes its share of the bonds, so a formally empty shell has one too.", "Energies are from the Fermi level, and states are counted down to −12 eV, or −17 for V 3d, Te 5s and Te 5p. A shell may have gaps between its marks, so its centre is a mean and needn't be a level. Weight in a distant band can pull a mark far out, and the centre too.", "Densities of states are of both spins, and are converged to about 5%, except beside narrow peaks and in dips. Those at the Fermi level are averaged over about 0.1 eV, so beside a steep edge they take in its tail.", "The rest of the states lies in shells that aren't named, such as most elements' outer s, or in no orbital, as between the atoms. Most metals' empty p shells aren't projected on, so their neighbours' counts and shares take in part of that weight.", "These states are calculated without spin–orbit coupling, which would split Te 5p.", "The remaining notes are on the crystal's structure and ground state.", "r²SCAN+rVV10 can give a metal moments that are too large, or that the real one lacks, and can choose the wrong order."], "values": {"filled_shells": {"Rh 4d": {"electrons_per_atom": 8.3, "centre_eV": -3.08, "lower_mark_eV": -5.0, "upper_mark_eV": -1.4}, "V 3d": {"electrons_per_atom": 3.9, "centre_eV": -1.74, "lower_mark_eV": -4.5, "upper_mark_eV": -0.3}, "Te 5s": {"electrons_per_atom": 1.9, "centre_eV": -11.45, "lower_mark_eV": -12.5, "upper_mark_eV": -7.9}, "Te 5p": {"electrons_per_atom": 4.2, "centre_eV": -3.12, "lower_mark_eV": -5.2, "upper_mark_eV": -1.0}}, "states_at_the_fermi_level_per_eV_per_atom": 0.24, "mean_states_per_eV_per_atom_in_ranges_from_the_fermi_level": {"−1.5 to 0 eV": 0.67, "−0.3 to 0 eV": 0.49, "0 to 0.3 eV": 0.22, "0 to 1.5 eV": 0.58}, "shares_at_the_fermi_level_percent": {"Te 5p": 51, "V 3d": 41, "Rh 4d": 4, "Te 5s": 1, "the rest": 3}, "states_at_the_fermi_level_per_eV_per_atom_of_its_element": {"Rh 4d": 0.086, "V 3d": 0.45, "Te 5s": 0.005, "Te 5p": 0.19}}, "structure": {"cell": {"a": 14.173, "b": 3.801, "c": 9.061, "beta": 109.62}, "sites": [["Rh", "2a", 0, 0, 0], ["V", "4i", 0.3598, 0, 0.7072], ["Te", "4i", 0.01, 0, 0.3059], ["Te", "4i", 0.2868, 0, 0.3757], ["Te", "4i", 0.363, 0, 0.9917]], "relaxed_in": "r²SCAN+rVV10", "starting_structure": "a calculated one from the Open Quantum Materials Database"}, "ground_state": {"method": "r²SCAN+rVV10", "program": "our DFT code", "energy_above_hull_meV_per_atom": 107, "magnetic_order": "antiferromagnetic"}, "notes_on_the_results": {"notes": ["Within 1.5 eV of the Fermi level the density of states, per eV and atom and averaged over about 0.1 eV, is highest (1.05) at the lower end of that range. Within 1.5 eV of the Fermi level it is lowest (0.20) at +0.10 eV."]}, "run_times": {"this_property": ["Our DFT code, r²SCAN+rVV10 single point with density of states (18 atoms, 108 k-points, 680-point k-mesh for the density of states, spin-polarised): 4.4 min on 16 vCPUs (AMD EPYC)."]}}